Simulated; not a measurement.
{"formula": "Na2PbNpBr8", "space_group": "P2/m", "property": "band gap", "method": {"name": "HSE06, without phonons or spin–orbit coupling", "program": "dft", "known_error": "We have no test on such magnets, and in our tests on four magnetic dioxides of actinides HSE06 missed the measured gap by 0.3 eV on average."}, "notes": ["Whether the gap is direct is judged in the zone of the magnetic cell, which is twice as large as the crystal's primitive cell and folds its bands.", "Spin–orbit coupling, which is left out, splits a partly filled f shell, and may change this gap markedly.", "The remaining notes are on the crystal's structure and ground state.", "A partly filled 5f shell has several states in r²SCAN, and a calculation can end in one that is up to 0.1 eV per atom above the lowest, with another gap and another ranking of the magnetic orders.", "The ground state's moments on neptunium are the spins alone, without the orbital moments that spin–orbit coupling brings. The real moments on neptunium, and their order, may be quite different, or they may vanish.", "r²SCAN puts the filled 5f levels of neptunium too high and the empty ones too low, so the real gap may be much wider than r²SCAN's, as it was by 1.5 to 2 eV in our tests of three dioxides.", "r²SCAN+rVV10 can choose the wrong magnetic order, or give one to a crystal that really has none."], "caution": "Some of these results are doubtful; see the notes after them.", "structure": {"cell": {"a": 6.511, "b": 8.746, "c": 6.987, "beta": 92.02}, "sites": [["Na", "2i", 0, 0.2427, 0], ["Pb", "1g", 0.5, 0, 0.5], ["Np", "1h", 0.5, 0.5, 0.5], ["Br", "2m", 0.2401, 0, 0.1535], ["Br", "2n", 0.2554, 0.5, 0.169], ["Br", "4o", 0.257, 0.2732, 0.6536]], "relaxed_in": "r²SCAN+rVV10", "starting_structure": "a calculated one from the Alexandria database"}, "values": {"band_gap_eV": 1.71, "gap_type": "indirect", "least_direct_gap_eV": 1.75, "band_gap_with_spin_orbit_eV": null}, "ground_state": {"method": "r²SCAN+rVV10", "program": "dft", "energy_above_hull_meV_per_atom": 51, "band_gap_eV": 0.81, "band_gap_with_spin_orbit_eV": 0.87, "magnetic_order": "antiferromagnetic", "kind_of_order_is_decided_in_this_method": false}, "notes_on_the_results": {"notes": ["HSE06's state is the lower of two that were found with the d or f orbitals filled differently, by 5 meV per atom.", "HSE06 with spin–orbit coupling isn't set up here for magnets. The change that the coupling makes in r²SCAN+rVV10 would leave a gap of 1.78 eV, but what it does to this partly filled shell there needn't hold in HSE06.", "The remaining notes are on the crystal's structure and ground state.", "The magnetic order is undecided, since the lowest states are too close to rank with confidence."]}, "run_times": {"this_property": ["HSE06 single point with band energies, 2 runs (24 atoms, 12 k-points, bands at 5 k-points, spin-polarised): 8.0 to 13 min each on 32 vCPUs (Intel Xeon).", "PBEsol+U single point, with its SCF unconverged (24 atoms, 5 k-points, spin-polarised): 2.6 min on 4 vCPUs (Intel Xeon).", "PBEsol+U single point, 2 runs (24 atoms, 5 k-points, spin-polarised): 37 s to 11 min each on 4 vCPUs (Intel Xeon).", "PBEsol+U search for the lowest filling of the orbitals (24 atoms, 5 k-points, spin-polarised, light settings): 16 min on 4 vCPUs (Intel Xeon).", "Together these used 13 vCPU-hours."]}}